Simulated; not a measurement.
{"formula": "Sr2MnPt3Sb4", "space_group": "P-4m2", "property": "magnetic ground state among collinear orders", "method": {"name": "r²SCAN", "program": "dft", "known_error": "On metals of V to Ni other than oxides and halides in our tests, it told rightly whether a magnet has a net moment or is an antiferromagnet in 82 of 96, made strong magnets' net moments 14% too large on average, and gave moments to 13 of 22 that have no magnetic order. Its competing phases and elements may have used any of our builds. Put on one zero, their energies agreed within 0.13 meV per atom in nine of ten, but about one magnetic run in fifty ended in another state."}, "notes": ["The moments are spins alone, and a site's is that within a sphere whose radius is about 0.4 of its atom's shortest bond.", "A label such as Sb3 counts that element's sites, in the structure's order.", "The values with spin–orbit coupling rest on a further run, with no atom moved and the spins started along c. All the others leave it out.", "Moments that are too large can reverse the polarisation's sign, as they do in iron.", "In our tests r²SCAN made most magnetic metals' net moments too large, a few by over half. A weak moment can be several times too large, and even a large one may not be real."], "caution": "Some of these results are doubtful; see the notes after them.", "structure": {"cell": {"a": 4.632, "c": 11.015}, "sites": [["Sr", "2g", 0, 0.5, 0.2485], ["Mn", "1a", 0, 0, 0], ["Pt", "1b", 0.5, 0.5, 0], ["Pt", "2g", 0, 0.5, 0.6237], ["Sb", "1c", 0.5, 0.5, 0.5], ["Sb", "1d", 0, 0, 0.5], ["Sb", "2g", 0, 0.5, 0.866]], "relaxed_in": "r²SCAN", "starting_structure": "a calculated one from the Alexandria database"}, "values": {"magnetic_order": "ferromagnetic", "kind_of_order_is_decided_in_this_method": true, "net_moment_μB_per_formula_unit": 4.14, "magnetisation_T": 0.2, "site_moments_μB": {"Mn": 4.08, "Sb3": -0.05}, "spin_polarisation_at_fermi_level_percent": -12, "with_spin_orbit": {"sizes_of_spin_moments_μB": {"Mn": 4.1}, "net_spin_moment_μB_per_formula_unit": 4.27}, "without_it_on_the_same_k_points": {"sizes_of_spin_moments_μB": {"Mn": 4.09}, "net_spin_moment_μB_per_formula_unit": 4.24}, "list_of_orders": [{"order": "parallel spins", "energy_meV_per_magnetic_atom": 0}, {"order": "spins opposed in none of the Mn–Mn pairs at 4.63 Å and all at 11.01 Å", "energy_meV_per_magnetic_atom": 0.5}, {"order": "spins opposed in 1/4 of the Mn–Mn pairs at 4.63 Å and none at 11.01 Å", "energy_meV_per_magnetic_atom": 13.0}, {"order": "spins opposed in half of the Mn–Mn pairs at 4.63 Å and all at 11.01 Å", "energy_meV_per_magnetic_atom": 32}, {"order": "spins opposed in all of the Mn–Mn pairs at 4.63 Å and none at 11.01 Å", "energy_meV_per_magnetic_atom": 64}]}, "ground_state": {"method": "r²SCAN", "program": "dft", "energy_above_hull_meV_per_atom": 57}, "notes_on_the_results": {"notes": ["By their coarse meshes of k-points, the list's energies can be several meV off.", "The polarisation is averaged over about 0.1 eV, and is negative since it favours the minority spin.", "This is the lowest state found from seven collinear starts. The list's distances and energies, per Mn, are from rougher runs with fewer k-points, on the structure relaxed from parallel spins. With the full k-points, and relaxed only where that promised a gain, the best other state lies 5.4 meV per Mn higher. The list leaves out further states, from +34 up."]}}